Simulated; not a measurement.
{"formula": "ScRhO3", "space_group": "Cmcm", "property": "relaxed structure and formation energy", "method": {"name": "r²SCAN", "program": "dft", "known_error": "On oxides and halides in our tests, it missed measured formation enthalpies by 0.07 eV per atom and volumes by 1% on average. Its competing phases and elements may have used any of our builds. Put on one zero, their energies agreed within 0.13 meV per atom in nine of ten, but about one magnetic run in fifty ended in another state."}, "notes": ["A learned potential took the relaxation's first steps, and DFT finished it. No distortion of lower symmetry was looked for, except any that an order of spins or orbitals brings, so the crystal may be unstable against one.", "The hull is built from a list of measured and predicted phases of these elements, in the same method. Most of those were relaxed by a learned potential and then loosely by DFT, which in a few left the potential's cell as it was.", "In our tests the cohesive energies of 22 transition metals missed by 0.4 eV per atom on average, and a compound carries its elements' errors in proportion.", "A label such as O1 counts that element's sites, in the structure's order.", "The formation energy is relative to hcp Sc (ferromagnetic in r²SCAN, unlike the real metal; the moments lower that metal by about 40 meV per Sc atom), fcc Rh and O₂ molecules.", "In our tests on compounds of Rh, Ir, Pd, Pt or Au with oxygen or a halogen, the gap in r²SCAN was typically 30 to 50% narrower than HSE06's, which may itself be too wide."], "values": {"formation_energy_eV_per_atom": -2.334, "energy_above_hull_meV_per_atom": 42, "cohesive_energy_eV_per_atom": 5.93, "band_gap_eV": 1.67, "gap_is_direct": false, "least_direct_gap_eV": 1.86, "density_g_per_cm3": 6.46, "volume_Å3_per_atom": 10.07, "magnetic_order": "none", "dimensions_of_bonding": 3, "is_polar": false, "nearest_neighbours_Å": {"Rh–O": 2.0, "Sc–O": 2.08}, "neighbours": {"Sc": "8 O (2 at 2.08, 4 at 2.27 and 2 at 2.38 Å) and 2 Rh at 2.93 Å", "Rh": "6 O (2 at 2.00 and 4 at 2.06 Å) and 2 Sc at 2.93 Å [RhO₆ octahedron, angles 81 to 99°]", "O1": "2 Rh at 2.00 Å and 2 Sc at 2.08 Å", "O2": "2 Rh at 2.06 Å (95° apart) and 3 Sc (2 at 2.27 and 1 at 2.38 Å)"}, "shortest_distances_of_other_pairs_Å": {"Sc–Sc": 3.04, "Rh–Rh": 3.04}, "lowest_mixture_of_other_formulas": [{"formula": "Rh2O3", "space_group": "Pbcn", "share_of_atoms": 0.5, "formation_energy_eV_per_atom": -0.894, "structure_is_from": "the Materials Project"}, {"formula": "Sc2O3", "space_group": "Ia-3", "share_of_atoms": 0.5, "formation_energy_eV_per_atom": -3.857, "structure_is_from": "the Materials Project"}], "energy_above_that_mixture_meV_per_atom": 42}, "structure": {"cell": {"a": 3.039, "b": 9.497, "c": 6.979}, "sites": [["Sc", "4c", 0, 0.2472, 0.25], ["Rh", "4a", 0, 0, 0], ["O", "4c", 0, 0.8968, 0.25], ["O", "8f", 0, 0.3586, 0.5549]], "relaxed_in": "r²SCAN", "before_relaxation": {"source": "a calculated one from the Alexandria database", "space_group": "Cmcm", "cell": {"a": 3.087, "b": 9.575, "c": 7.048}, "sites": [["Sc", "4c", 0, 0.2475, 0.25], ["Rh", "4a", 0, 0, 0], ["O", "4c", 0, 0.8957, 0.25], ["O", "8f", 0, 0.358, 0.5532]]}}, "notes_on_the_results": {"notes": ["Through its 8 O, Sc shares faces with 2 Sc, edges with 4 Sc and 6 Rh, and corners with 4 Rh. Through its 6 O, Rh shares edges with 6 Sc and 2 Rh, and corners with 4 Sc and 2 Rh (Rh–O–Rh 121°).", "Another structure of this formula, one from the Materials Project in space group P2_1/c, lies 40 meV per atom below the crystal. That structure has a formation energy of −2.373 eV per atom and 10.4 Å³ per atom, and is listed with 40 atoms in its primitive cell. On its own mesh of k-points, that structure's gap is 1.5 eV in r²SCAN. The Materials Project or the COD lists a sample in that space group.", "No moments survive from a start with parallel spins.", "The band gap is indirect, from a point near k = (0.42, 1, 0) to Γ. The least direct gap lies at Γ. Here k is in the reciprocal axes of the conventional cell."]}, "run_times": {"relaxation_and_ground_state": ["The learned potential PET-MAD, first guess at the structure, which DFT may not use (10 atoms): 10 s on 4 vCPUs (AMD EPYC).", "r²SCAN single point, 2 runs (10 atoms): 5 s (96 k-points, spin-polarised) and 8 s (384 k-points) on 4 vCPUs.", "r²SCAN relaxation (10 atoms, 96 k-points, 6 steps): 9 s on 4 vCPUs (AMD EPYC).", "r²SCAN single point with band energies, 2 runs (10 atoms, 96 k-points): 6 s (bands at 12 k-points) and 12 s (bands at 132 k-points) on 4 vCPUs (Intel Xeon).", "Together these used 3.3 vCPU-minutes."]}}